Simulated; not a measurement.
{"formula": "RuPtSb6", "space_group": "C2/m", "property": "plasma frequency and Fermi velocity", "method": {"name": "r²SCAN+rVV10", "program": "The DFT code and BoltzTraP2 26.3.1", "known_error": "In our tests on 28 metals, its plasma frequencies missed the measured ones by 13% in the median and were mostly too high, most of all in the magnets Fe and FeSn, at 1.7 and 2.6 times the measured."}, "caution": "Some of these results are doubtful; see the notes after them.", "values": {"plasma_frequency_eV": null, "rms_fermi_velocity_1e5_m_per_s": null, "resistivity_times_mean_free_path_1e-16_ohm_m2": null}, "structure": {"cell": {"a": 13.167, "b": 9.325, "c": 9.321, "beta": 134.88}, "sites": [["Ru", "4e", 0.25, 0.25, 0], ["Pt", "4f", 0.25, 0.25, 0.5], ["Sb", "4i", 0.1527, 0, 0.5012], ["Sb", "4i", 0.168, 0, 0.8233], ["Sb", "8j", 0.0047, 0.3464, 0.6644], ["Sb", "8j", 0.1533, 0.1597, 0.1491]], "relaxed_in": "r²SCAN+rVV10", "starting_structure": "a calculated one from the Alexandria database"}, "ground_state": {"method": "r²SCAN+rVV10", "program": "dft", "energy_above_hull_meV_per_atom": 0, "magnetic_order": "none"}, "notes_on_the_results": {"notes": ["The sums over the Fermi surface are at 300 K, without spin–orbit coupling. The plasma frequency is Drude's, unscreened. All electrons are taken to have one mean free path λ, which isn't calculated. Correlations that make electrons heavier are left out. The figures below failed a check, so they are only a guide, and aren't given as values.", "The plasma frequency is 0.24 eV along b, 0.19 at 9° from a and 0.13 at 9° from the normal to the ab plane, with a root mean square of 0.19. The root-mean-square velocity is 4.05 × 10⁵ m/s. On their own k-mesh, these sums have 0.002 states per eV and atom at the Fermi level.", "The resistivity times λ is 3900 × 10⁻¹⁶ Ω m² along b, 5800 at 8° from a and 14000 at 8° from the normal to the ab plane, with a harmonic mean of 6000. A product of over 999 isn't given as a value, since it is only rough, and the k-mesh's noise can make it far too low.", "With under 0.02 states per eV and atom at the Fermi level the sums are unsure, since the k-meshes may miss or misjudge such small pockets of carriers. The valence and conduction bands overlap by next to nothing, if at all, so the number of carriers depends strongly on the temperature.", "These figures aren't quite converged: between the two densest k-meshes that were used, the lowest, the middle and the highest plasma frequency differ by 0.00, 0.01 and 0.02 eV, and their root mean square by 5%.", "A plasma frequency under 0.2 eV may be mostly the k-mesh's noise.", "A check of the slopes at some points suggests that the interpolation makes the plasma frequency about 3% too low.", "The remaining notes are on the crystal's structure and ground state.", "The ground state's bands, in r²SCAN+rVV10, touch or overlap only slightly, and that functional can close a real gap."]}, "run_times": {"this_property": ["r²SCAN+rVV10 single point with band energies, 20 runs (16 atoms, 105 k-points): from 19 s (bands at 57 k-points) to 2.5 min (bands at 953 k-points) on 16 vCPUs, summing to 27 min.", "BoltzTraP2, band interpolation and Boltzmann transport, 5 runs (16 atoms, 4 bands): from 3 s (57 irreducible k-points) to 55 s (2,858 irreducible k-points) on 4 vCPUs (AMD EPYC), summing to 72 s.", "BoltzTraP2, band interpolation and Boltzmann transport (16 atoms, 4 bands, 8,222 irreducible k-points): 2.9 min on 32 vCPUs (AMD EPYC).", "Together these used 8.8 vCPU-hours."]}}